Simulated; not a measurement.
{"formula": "Na3Li(SO4)2·6H2O", "space_group": "R3c", "property": "relaxed structure and ground state", "method": {"name": "rVV10", "program": "VASP 6.6.1", "in_general": "The crystal is relaxed with density functional theory in VASP, a plane-wave PAW code, using rVV10, a nonlocal van der Waals functional, with spin. DFT starts from a learned potential's guess (PET-MAD or PET-OMat) where that lies near the starting structure, and from the starting structure too where the guess goes far. A few collinear magnetic orders are tried wherever a moment survives, and the relaxation keeps the starting symmetry unless such an order lowers it. All this is at 0 K, for perfectly ordered crystals, without zero-point energy, spin–orbit coupling or a Hubbard U. VASP gives the energies, forces and stresses, and our own optimiser moves the atoms and the cell, with the stress corrected for the finite cutoff."}, "values": {"volume_Å3_per_atom": 9.57, "density_g_per_cm3": 2.04, "formation_energy_eV_per_atom": -1.432, "band_gap_eV": 4.93, "least_direct_gap_eV": 4.93, "magnetic_order": "none"}, "structure": {"cell": {"a": 8.4, "c": 30.077}, "sites": [["Na", "18b", 0.0293, 0.2619, 0], ["Li", "6a", 0, 0, 0.2614], ["H", "18b", 0.0024, 0.3266, 0.8745], ["H", "18b", 0.037, 0.4382, 0.4594], ["H", "18b", 0.1006, 0.3408, 0.4248], ["H", "18b", 0.1496, 0.4567, 0.2399], ["S", "6a", 0, 0, 0.1494], ["S", "6a", 0, 0, 0.3983], ["O", "6a", 0, 0, 0.1983], ["O", "6a", 0, 0, 0.4482], ["O", "18b", 0.0642, 0.1918, 0.3812], ["O", "18b", 0.1215, 0.4273, 0.208], ["O", "18b", 0.1446, 0.4285, 0.4501], ["O", "18b", 0.1836, 0.4842, 0.2983]], "relaxed_in": "rVV10", "starting_structure": "a calculated one from the Open Quantum Materials Database", "before_relaxation": {"space_group": "R3c", "cell": {"a": 8.251, "c": 29.656}, "sites": [["Na", "18b", 0.03, 0.2608, 0], ["Li", "6a", 0, 0, 0.2619], ["H", "18b", 0.0055, 0.3261, 0.8746], ["H", "18b", 0.0327, 0.4371, 0.4593], ["H", "18b", 0.0995, 0.3383, 0.4242], ["H", "18b", 0.1503, 0.4543, 0.2407], ["S", "6a", 0, 0, 0.1489], ["S", "6a", 0, 0, 0.3978], ["O", "6a", 0, 0, 0.198], ["O", "6a", 0, 0, 0.4479], ["O", "18b", 0.0655, 0.1936, 0.3806], ["O", "18b", 0.121, 0.4247, 0.2082], ["O", "18b", 0.1422, 0.4257, 0.4503], ["O", "18b", 0.1828, 0.4827, 0.2978]]}}, "notes_on_the_results": {"notes": ["Relaxed Na₃Li(SO₄)₂·6H₂O: space group R3c, 64 atoms in the primitive cell, 9.57 Å³ per atom, 2.04 g/cm³", "Neighbours: Na has 6 O at 2.34 to 2.60 Å [NaO₆ octahedron, uneven bonds, angles 78 to 104°]. Li has 4 O (1 at 1.90 and 3 at 1.94 Å) [LiO₄ tetrahedron]. H1, H2 and H4 have 1 O at 0.99 Å, and face 1 O at 1.78 to 1.90 Å (O–H···O 162 to 174°). H3 has 1 O at 0.99 Å, and faces 1 O at 1.73 Å (O–H···O 169°). S1 and S2 have 4 O at 1.47 to 1.51 Å. O1 has 1 S at 1.47 Å and 1 Li at 1.90 Å. O2 has 1 S at 1.50 Å and 3 Na at 2.60 Å. O3 and O6 have 1 S at 1.51 Å and 1 Na at 2.34 to 2.49 Å. O4 has 2 H at 0.99 Å (104° apart) and 2 Na at 2.35 and 2.36 Å (Na–O–Na 100°). O5 has 2 H at 0.99 Å (105° apart), 1 Li at 1.94 Å and 1 Na at 2.41 Å. The shortest Na–Na distance is 3.62 Å and Na–Li 3.75 Å.", "Formation energy: −1.432 eV per atom, from bcc Na (space group Im-3m), bcc Li (space group Im-3m), H₂ molecules, orthorhombic S₈ (space group Fddd) and O₂ molecules.", "Magnetism: no moments survive from a start with parallel spins.", "Band gap (rVV10): 4.93 eV, direct, at Γ."]}, "run_times": {"this_calculation": ["The learned potential PET-MAD, first guess at the structure, which DFT may not use (64 atoms): 16 s on 4 vCPUs (Intel Xeon).", "VASP, rVV10 single point, 2 runs (64 atoms): 2.3 min (16 k-points, spin-polarised, light settings) and 3.4 min (36 k-points) on 32 vCPUs.", "The learned potential PET-OMat, finite-difference Hessian to precondition DFT's relaxation (64 atoms): 20 s on 4 vCPUs (Intel Xeon).", "VASP, rVV10 relaxation (64 atoms, 16 k-points, 4 steps): 6.8 min on 32 vCPUs (AMD EPYC).", "VASP, rVV10 single point with band energies, 2 runs (64 atoms, 25 k-points): 3.4 min (bands at 4 k-points) and 6.4 min (bands at 30 k-points) on 32 vCPUs (Intel Xeon).", "Together these used 12 vCPU-hours."]}}